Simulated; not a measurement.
{"formula": "Sr3MoO6", "space_group": "C2/m", "property": "phonon spectrum", "method": {"name": "harmonic phonons by finite displacements in r²SCAN", "program": "Our DFT code for the forces and phonopy 4.13 for the dynamical matrices, with our own scripts for the force constants, their interpolation and the sums", "known_error": "In our tests of r²SCAN, 11 of 136 crystals with a measured structure had an imaginary mode, and in 7 crystals whose lowest mode was at 20i to 73i cm⁻¹, VASP's lay within 9 cm⁻¹ of it. Those tests had phonopy's usual interpolation, and not this one, which hasn't been tested against measurement. It's least sure for the softest sound waves, which it can make too stiff or too soft, above all in layers, chains or molecules."}, "notes": ["The force constants are from frozen waves at 6 distinct wavevectors, on a superlattice that is at least 11 Å across.", "The LO–TO splitting is from Born charges and ε∞ found by perturbation theory in our DFT code with r²SCAN.", "The zone's boundary is listed only where a wave doubles the cell.", "A negative frequency is an imaginary one.", "Wavevectors q are in the reciprocal axes of the conventional cell.", "The remaining notes are on the crystal's structure and ground state.", "The gap in r²SCAN is typically 20 to 30% too narrow, by our tests."], "caution": "Some of these results are doubtful; see the notes after them.", "structure": {"cell": {"a": 10.072, "b": 5.887, "c": 5.981, "beta": 123.44}, "sites": [["Sr", "2a", 0, 0, 0], ["Sr", "4i", 0.2442, 0, 0.7227], ["Mo", "2d", 0, 0.5, 0.5], ["O", "4i", 0.2882, 0, 0.1796], ["O", "8j", 0.064, 0.271, 0.3481]], "relaxed_in": "r²SCAN", "starting_structure": "a calculated one from the Alexandria database"}, "values": {"has_imaginary_modes": true, "most_imaginary_frequency_cm-1": -82, "most_imaginary_at": "q = (1, 0, 0)", "highest_frequency_cm-1": 781, "optical_frequencies_at_gamma_cm-1": [29, 76, 133, 135, 142, 152, 152, 155, 168, 181, 202, 212, 253, 260, 295, 309, 333, 344, 414, 420, 444, 501, 522, 539, 550, 556, 779], "frequencies_at_zone_boundary_cm-1": {"q = (1, 0, 0)": [-82, 35, 58, 88, 107, 113, 115, 124, 132, 135, 161, 175, 187, 214, 218, 245, 269, 297, 354, 377, 384, 413, 435, 468, 537, 537, 544, 610, 626, 779], "q = (1, 0, 1/2)": [-47, 58, 65, 74, 76, 109, 110, 111, 172, 183, 187, 188, 189, 195, 209, 240, 270, 286, 328, 357, 398, 426, 440, 453, 524, 536, 543, 546, 712, 776], "q = (0, 0, 1/2)": [-44, 24, 69, 79, 102, 106, 122, 128, 156, 164, 169, 179, 191, 204, 210, 238, 254, 287, 328, 342, 402, 409, 434, 457, 530, 543, 553, 555, 699, 776], "q = (1/2, 1/2, 0)": [-18, 46, 76, 77, 106, 108, 137, 138, 165, 169, 171, 184, 204, 208, 230, 239, 268, 287, 349, 362, 397, 406, 425, 446, 522, 525, 553, 565, 708, 774], "q = (1/2, 1/2, 1/2)": [53, 63, 82, 95, 97, 109, 111, 125, 127, 145, 167, 180, 210, 211, 224, 238, 270, 274, 360, 377, 391, 410, 424, 449, 522, 536, 553, 584, 652, 775]}, "dispersion_cm-1": {"(ζ, 0, 0)": {"ζ = 0": [0, 0, 0, 29, 76, 133, 135, 144, 152, 152, 168, 181, 202, 209, 216, 253, 260, 296, 309, 344, 414, 415, 420, 444, 522, 539, 550, 551, 696, 779], "ζ = 1/2*": [-64, 51, 63, 80, 92, 116, 130, 131, 148, 156, 156, 175, 186, 211, 218, 245, 278, 286, 327, 357, 403, 417, 433, 451, 530, 538, 549, 565, 679, 781], "ζ = 1": [-82, 35, 58, 88, 107, 113, 115, 124, 132, 135, 161, 175, 187, 214, 218, 245, 269, 297, 354, 377, 384, 413, 435, 468, 537, 537, 544, 610, 626, 779]}, "(0, ζ, 0)": {"ζ = 0": [0, 0, 0, 76, 89, 133, 135, 142, 152, 155, 159, 168, 181, 212, 232, 256, 260, 295, 333, 344, 382, 414, 420, 444, 501, 539, 550, 556, 712, 779], "ζ = 1/2*": [47, 55, 67, 79, 103, 112, 127, 128, 141, 172, 185, 200, 200, 209, 227, 241, 272, 293, 350, 357, 376, 416, 428, 445, 519, 531, 543, 578, 696, 773], "ζ = 1": [-82, 35, 58, 88, 107, 113, 115, 124, 132, 135, 161, 175, 187, 214, 218, 245, 269, 297, 354, 377, 384, 413, 435, 468, 537, 537, 544, 610, 626, 779]}, "(0, 0, ζ)": {"ζ = 0": [0, 0, 0, 29, 76, 133, 135, 142, 152, 152, 161, 169, 181, 202, 234, 253, 260, 295, 309, 338, 414, 420, 421, 444, 522, 534, 539, 550, 711, 779], "ζ = 1/4*": [-38, 50, 60, 85, 92, 120, 125, 130, 137, 155, 167, 170, 173, 207, 229, 250, 257, 293, 316, 338, 409, 414, 428, 452, 525, 542, 547, 548, 705, 778], "ζ = 3/8*": [-45, 40, 68, 90, 101, 111, 114, 129, 155, 158, 166, 169, 184, 206, 220, 242, 256, 289, 324, 340, 404, 410, 432, 456, 528, 545, 549, 553, 700, 777], "ζ = 1/2": [-44, 24, 69, 79, 102, 106, 122, 128, 156, 164, 169, 179, 191, 204, 210, 238, 254, 287, 328, 342, 402, 409, 434, 457, 530, 543, 553, 555, 699, 776]}}, "density_of_states": {"bin_width_cm-1": 40, "percent_of_modes": [2, 8, 10, 10, 11, 9, 5, 3, 5, 5, 7, 4, 1, 10, 2, 0, 1, 2, 0, 3], "percent_imaginary": 1.6}, "mean_frequency_cm-1": null, "zero_point_energy_meV_per_atom": null, "vibrational_entropy_J_per_K_mol_atoms": null, "isochoric_heat_capacity_J_per_K_mol_atoms": null}, "ground_state": {"method": "r²SCAN", "program": "our DFT code", "energy_above_hull_meV_per_atom": 32, "magnetic_order": "none"}, "notes_on_the_results": {"notes": ["For the interpolation, each force constant, apart from the dipoles' part, which is summed by Ewald's method, is shared among its pair's periodic images, with weights that fall as the seventh power of their distance, and the shares are then adjusted to meet Born and Huang's conditions of rotational invariance and zero stress. That leaves the modes at the superlattice's own wavevectors as they were calculated.", "There are imaginary modes at 4 of the 6 wavevectors that were calculated. The lowest calculated mode is 82i cm⁻¹ at the zone-boundary point q = (1, 0, 0). It has 54% of its kinetic energy on Sr and 46% on O, and moves the atoms mostly along b. O moves furthest. So the crystal would distort at 0 K, unless zero-point motion prevents it. Heat can make such a structure stable, which harmonic phonons can't show.", "The optical frequencies at Γ are without the shift of the longitudinal modes, which takes none above the highest.", "The sums over the modes don't count as values, since they need every mode to be real. With every imaginary mode, which is 1.6% of all, taken as a real one of the same size, the sums over the zone give a mean frequency of 294 cm⁻¹, a zero-point energy of 54.6 meV per atom, and at 298 K an entropy of 25.5 and a heat capacity of 20.4 J/(K·mol of atoms). The lowest gap in the spectrum runs from 299 to 309 cm⁻¹.", "The dispersion's lines are in the reciprocal axes of the conventional cell, and run from Γ up to the wave that doubles the primitive cell. A point with * is interpolated, which is least sure for the lowest branches, and can make a real mode imaginary, or an imaginary one real. At ζ = 0 the longitudinal modes have their shift for that direction.", "The remaining notes are on the crystal's structure and ground state.", "The crystal lies 32 meV per atom above another structure of this formula, one built by analogy with a form of Sr₃WO₆, in space group P1."]}, "run_times": {"this_property": ["Our DFT code, r²SCAN single point, 23 runs (10 atoms, 128 k-points): 15 to 26 s each on 4 vCPUs (AMD EPYC), summing to 7.8 min.", "Our DFT code, r²SCAN single point, 64 runs (20 atoms, 64 k-points): 11 to 20 s each on 16 vCPUs (AMD EPYC), summing to 15 min.", "Our DFT code, r²SCAN DFPT permittivity and Born charges with their ground state (10 atoms, 5×5×5 k-mesh, further k-points of its own for the field's response): 14 s on 16 vCPUs (AMD EPYC).", "phonopy, phonon spectrum and thermal properties from given force constants (10 atoms): 3 s on 4 vCPUs (Intel Xeon).", "phonopy, phonon spectrum and thermal properties from given force constants (10 atoms): 22 s on 1 vCPU (Intel Xeon).", "phonopy, phonon density of states from given force constants (10 atoms): 9 s on 1 vCPU (Intel Xeon).", "phonopy, phonon dispersion from given force constants (10 atoms): 1 s on 1 vCPU (Intel Xeon).", "Together these used 4.5 vCPU-hours."]}}